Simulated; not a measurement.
{"material": "amorphous Si₂₁In₁₁Te₆₈", "family": "selector and phase-change alloys", "design": {"base": "Te", "second": "Si", "second_percent": 21, "third": "In", "third_percent": 11, "fourth": null, "fourth_percent": 0}, "nominal_atomic_percent": {"In": 11.0, "Si": 21.0, "Te": 68.0}, "method": "A learned potential (a NEP) cooled 6 melts of about 100 atoms (starting temperature 1200 K) at 0.7 K/ps, under 0.3 GPa, and another, PET-MAD, annealed them. r²SCAN+rVV10 then relaxed each glass's atoms and volume at 0 K. The melts were cooled under a load, which was chosen to bring six trial glasses near their measured densities. So fast a quench leaves more disorder than a real glass has, and the composition may really crystallise or unmix. VASP then calculated the cells in r²SCAN+rVV10 at one k-point, without spin. A cell counts as relaxed if no force is over 0.15 eV/Å. A learned potential proposes how the ions follow a strain or a field, and directions in which it slides are pinned. That can leave one cell's modulus a fifth too high. The moduli are Voigt's averages, an upper bound. Neighbours are counted within 0.4 Å of the sum of their covalent radii but not across four-membered rings, and their means are over the atoms. The mean bond length averages each kind of bond's median. The formation energy is from the elements' crystals and molecules, whose runs had their own cutoff and k-meshes, with no correction. The electrons' responses are plain r²SCAN's. The spectrum is of independent electrons on a finer mesh, with the empty bands raised by HSE06's shift. Tauc's line is fitted where α is 100,000 to 400,000 per cm. The index is at 1550 nm, from that spectrum alone. The index leaves out the defects' absorption, below the Tauc gap or under 0.25 eV in r²SCAN. A nearly gapless cell's index can be a fifth from the others'.", "check_against_measurements": {"summary": "Against measurements on chalcogenide films and glasses, this method's mean error, and its root-mean-square error in a change, were: density 3% low and 4% (32 cases, and 1 with no value); Young's modulus 14% low and 20% (32 cases); index 7% high and 11% (18 cases); dielectric constant κ 4% high and 24% (8 cases, and 2 with no value); Tauc gap 22% low and 29% (27 cases). Over amorphous materials of all sorts, they were 1% high and 2% for 50 bond lengths, and 1% high and 13% for 53 coordination numbers. Between like materials the Tauc gap did no better than predicting no change. There were too few cases to judge dielectric constant κ. No formation energy or thermal conductivity was compared.", "properties": {"density": {"bar": "met", "least_change_taken_as_resolved": "10%"}, "Young's modulus": {"bar": "missed, with an error in a change of 20%, against a bar of 13% and 44% for predicting no change", "least_change_taken_as_resolved": "22%"}, "refractive index": {"bar": "missed, with an error in a change of 11%, against a bar of 3.5% and 22% for predicting no change", "least_change_taken_as_resolved": "13%"}, "mean bond length": {"bar": "missed, with an error in a change of 2.7% among films, against a bar of 2% and 22% for predicting no change", "least_change_taken_as_resolved": "4%"}, "mean coordination number": {"bar": "missed, with an error in a change of 13% (15% among films), against a bar of 10% and 69% for predicting no change", "least_change_taken_as_resolved": "17%"}}, "failed": {"Tauc gap, between like materials": "an error in a change of 29%, against a bar of 9% and 24% for predicting no change"}}, "remarks": ["Tauc's line is fitted to the cells' mean r²SCAN spectrum of independent electrons, raised by that much, where α is 100,000 to 400,000 cm⁻¹."], "density_g_per_cm3": {"mean": 4.869, "standard_error": 0.024, "cells": 6}, "youngs_modulus_gpa": {"mean": 19.55, "standard_error": 0.823, "cells": 6}, "refractive_index": {"mean": 3.219, "standard_error": 0.058, "cells": 4}, "static_dielectric_constant": {"mean": 14.627, "standard_error": 0.879, "cells": 2}, "tauc_gap_ev": {"mean": 1.011, "standard_error": 0.029, "cells": 4}, "mean_coordination": {"mean": 2.763, "standard_error": 0.007, "cells": 6}, "mean_bond_length_angstrom": {"mean": 2.652, "standard_error": 0.001, "cells": 6}, "formation_energy_ev_per_atom": {"mean": -0.067, "standard_error": 0.004, "cells": 6}, "reuss_lower_bound_on_youngs_modulus_gpa": 17.8, "neighbours": {"In": {"Te": {"number": 4.015, "median_distance_angstrom": 2.836}}, "Si": {"Si": {"number": 0.444, "median_distance_angstrom": 2.38}, "Te": {"number": 3.556, "median_distance_angstrom": 2.53}}, "Te": {"In": {"number": 0.65, "median_distance_angstrom": 2.836}, "Si": {"number": 1.098, "median_distance_angstrom": 2.53}, "Te": {"number": 0.431, "median_distance_angstrom": 2.804}}}, "spectrum": {"note": "Near and below the gap it includes the defect states that so fast a quench leaves.", "photon_energy_ev": [0.5, 1.0, 1.5, 2.0, 2.5, 3.0, 3.5, 4.0], "epsilon_2": [5.871, 0.986, 2.95, 5.99, 8.545, 9.29, 9.55, 9.237]}, "notes_on_the_results": {"remarks": ["Cell 2 gave no response to a field. Its gap in r²SCAN is under 0.25 eV, which is too narrow for a finite field.", "Cell 3 gave no response to a field. Its gap in r²SCAN is under 0.25 eV, which is too narrow for a finite field.", "HSE06's highest filled and lowest empty levels at Γ, which may be a defect's, lie 1.08, 0.17, 0.27, 1.23 eV apart in the cells. It puts the six levels on each side of the gap 0.37 eV further apart, on average, than r²SCAN does.", "The cells' own indices are 3.277, 3.091, 3.348, 3.154, and those cells' mean density is 4.886 g/cm³."]}, "run_times": ["melt and quench on a learned NEP in LAMMPS, and an anneal on PET-MAD-S 1.6, 6 runs (98 to 102 atoms): 953 to 1,096 s each on 4 vCPUs (AMD EPYC).", "r²SCAN+rVV10 relaxation in VASP, 6 runs (98 to 102 atoms): 363 to 2,284 s each on 16 vCPUs (AMD EPYC, Intel Xeon).", "r²SCAN response to a field in VASP, 2 runs (98 to 102 atoms): 2,643 to 2,650 s each on 16 vCPUs (AMD EPYC).", "r²SCAN+rVV10 force constants in VASP, 2 runs (98 to 102 atoms): 489 to 861 s each on 16 vCPUs (AMD EPYC, Intel Xeon).", "r²SCAN+rVV10 elastic constants in VASP, 6 runs (98 to 102 atoms): 764 to 1,340 s each on 16 vCPUs (AMD EPYC, Intel Xeon).", "HSE06 levels in VASP, 4 runs (98 to 102 atoms): 153 to 219 s each on 16 vCPUs (AMD EPYC, Intel Xeon).", "r²SCAN optical spectrum in VASP, 4 runs (98 to 102 atoms): 704 to 1,089 s each on 16 vCPUs (AMD EPYC, Intel Xeon).", "r²SCAN response to a field in VASP, with no result, 2 runs: 97 to 189 s each on 16 vCPUs (AMD EPYC)."]}